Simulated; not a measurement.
{"formula": "ZrVNi", "space_group": "Amm2", "property": "magnetic ground state among collinear orders", "method": {"name": "r²SCAN", "program": "dft", "known_error": "On metals of V to Ni other than oxides and halides in our tests, it told rightly whether a magnet has a net moment or is an antiferromagnet in 82 of 96, made strong magnets' net moments 14% too large on average, and gave moments to 13 of 22 that have no magnetic order. Its competing phases and elements may have used any of our builds. Put on one zero, their energies agreed within 0.13 meV per atom in nine of ten, but about one magnetic run in fifty ended in another state."}, "notes": ["The moments are spins alone, and a site's is that within a sphere whose radius is about 0.4 of its atom's shortest bond.", "A label such as V1 counts that element's sites, in the structure's order.", "Moments that are too large can reverse the polarisation's sign, as they do in iron.", "In our tests r²SCAN made most magnetic metals' net moments too large, a few by over half. A weak moment can be several times too large, and even a large one may not be real."], "caution": "Some of these results are doubtful; see the notes after them.", "structure": {"cell": {"a": 8.303, "b": 5.075, "c": 8.686}, "sites": [["Zr", "4c", 0.1991, 0, 0], ["Zr", "4c", 0.3181, 0, 0.3331], ["V", "2a", 0, 0, 0.4865], ["V", "2b", 0.5, 0, 0.8058], ["V", "4d", 0, 0.2485, 0.2467], ["Ni", "4c", 0.2538, 0, 0.6616], ["Ni", "4e", 0.5, 0.2473, 0.0616]], "relaxed_in": "r²SCAN", "starting_structure": "a calculated one from the Alexandria database"}, "values": {"magnetic_order": "ferrimagnetic", "kind_of_order_is_decided_in_this_method": true, "net_moment_μB_per_formula_unit": 0.23, "magnetisation_T": 0.059, "site_moments_μB": {"V1": 0.85, "V2": 0.92, "V3": -0.65, "Ni2": 0.18}, "spin_polarisation_at_fermi_level_percent": -2, "list_of_orders": [{"order": "the ground state's order (spins opposed in all of the V1–V3 pairs at 2.43 Å, all at 2.60 Å and all of the V2–V3 pairs at 4.37 Å)", "energy_meV_per_magnetic_atom": 0}, {"order": "spins opposed in all of the V1–V3 pairs at 2.43 Å, none at 2.60 Å and all of the V2–V3 pairs at 4.37 Å (0.4 to 0.9 μB on V)", "energy_meV_per_magnetic_atom": 4.2}, {"order": "spins opposed in all of the V1–V3 pairs at 2.43 Å, all at 2.60 Å and half of the V2–V3 pairs at 4.37 Å", "energy_meV_per_magnetic_atom": 7.1}]}, "ground_state": {"method": "r²SCAN", "program": "dft", "energy_above_hull_meV_per_atom": 77}, "notes_on_the_results": {"notes": ["By their coarse meshes of k-points, the list's energies can be several meV off.", "The polarisation is averaged over about 0.1 eV, and is negative since it favours the minority spin.", "Spins are opposed in all of the V1–V3 pairs at 2.43 Å and in none of the V3–V3 pairs at 2.52 Å.", "This is the lowest state found from 15 collinear starts. The list's distances and energies, per V, are from rougher runs with fewer k-points, on the structure relaxed from parallel spins. Some spins of a parallel start turned over by themselves, so there is no relaxed parallel state to compare with. The list leaves out further states, from +8.0 up."]}}